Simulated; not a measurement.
{"formula": "Hf2Zr3N4", "space_group": "P-3m1", "property": "band gap", "method": {"name": "HSE06, without phonons or spin–orbit coupling", "program": "dft", "known_error": "In our tests HSE06 closed several narrow gaps, of up to 0.3 eV, and an optical one of 0.75 eV. A zero can also be false where the real crystal has a lower symmetry."}, "notes": ["The calculation keeps the crystal's symmetry, so it could miss a gap that needs orbitals or charges to order, or atoms to pair."], "structure": {"cell": {"a": 3.23, "c": 13.188}, "sites": [["Hf", "2d", "1/3", "2/3", 0.2012], ["Zr", "1a", 0, 0, 0], ["Zr", "2d", "1/3", "2/3", 0.5996], ["N", "2c", 0, 0, 0.2951], ["N", "2d", "1/3", "2/3", 0.8956]], "relaxed_in": "r²SCAN", "starting_structure": "a calculated one from the Alexandria database"}, "values": {"band_gap_eV": 0.0}, "ground_state": {"method": "r²SCAN", "program": "dft", "energy_above_hull_meV_per_atom": 39, "band_gap_eV": 0.0, "band_gap_with_spin_orbit_eV": 0.0, "magnetic_order": "none"}, "run_times": {"this_property": ["HSE06 single point with band energies (9 atoms, 162 k-points, bands at 5 k-points): 85 s on 16 vCPUs (Intel Xeon)."]}}